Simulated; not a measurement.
{"formula": "Cr4ZnAlC2", "space_group": "P-6m2", "property": "magnetic ground state among collinear orders", "method": {"name": "r²SCAN", "program": "dft", "known_error": "On metals of V to Ni other than oxides and halides in our tests, it told rightly whether a magnet has a net moment or is an antiferromagnet in 82 of 96, made strong magnets' net moments 14% too large on average, and gave moments to 13 of 22 that have no magnetic order. Its competing phases and elements may have used any of our builds. Put on one zero, their energies agreed within 0.13 meV per atom in nine of ten, but about one magnetic run in fifty ended in another state."}, "notes": ["The moments are spins alone, and a site's is that within a sphere whose radius is about 0.4 of its atom's shortest bond.", "A label such as Cr1 counts that element's sites, in the structure's order.", "r²SCAN puts the magnetic metals Cr, Fe and Co too low in energy beside many of their compounds, so one that has been made can seem unstable, most of all where that element is among its competing phases.", "Plain r²SCAN's moments in the antiferromagnetic metals that we tested were about right where the measured ones are large, but 1 to 2 μB too high where those are about 2 μB or less. Plain r²SCAN also gives moments, small or large, to many metals that have no magnetic order."], "caution": "Some of these results are doubtful; see the notes after them.", "values": {"magnetic_order": "antiferromagnetic", "kind_of_order_is_decided_in_this_method": true, "net_moment_μB_per_formula_unit": 0.0, "site_moments_μB": {"Cr1": [1.3, -1.3], "Cr2": [1.46, -1.46], "C": [0.1, -0.1]}, "list_of_orders": [{"order": "the ground state's order (spins opposed in 2/3 of the Cr1–Cr2 pairs at 2.68 Å, none of the Cr1–Cr1 pairs at 4.23 Å and all of the Cr2–Cr2 pairs at 4.23 Å)", "energy_meV_per_magnetic_atom": -65}, {"order": "spins opposed in 2/3 of the Cr1–Cr2 pairs at 2.68 Å, none of the Cr1–Cr1 pairs at 4.23 Å and none of the Cr2–Cr2 pairs at 4.23 Å", "energy_meV_per_magnetic_atom": -44}, {"order": "spins opposed in 2/3 of the Cr1–Cr2 pairs at 2.68 Å, all of the Cr1–Cr1 pairs at 4.23 Å and all of the Cr2–Cr2 pairs at 4.23 Å (0.8 to 1.3 μB on Cr)", "energy_meV_per_magnetic_atom": -24}, {"order": "spins opposed in all of the Cr1–Cr2 pairs at 2.68 Å, none of the Cr1–Cr1 pairs at 4.23 Å and all of the Cr2–Cr2 pairs at 4.23 Å (0.7 to 1.5 μB on Cr)", "energy_meV_per_magnetic_atom": -7.6}, {"order": "parallel spins (1.2 μB on only half of the Cr)", "energy_meV_per_magnetic_atom": 0}]}, "structure": {"cell": {"a": 2.849, "c": 12.833}, "sites": [["Cr", "2g", 0, 0, 0.3361], ["Cr", "2h", "1/3", "2/3", 0.1653], ["Zn", "1a", 0, 0, 0], ["Al", "1d", "1/3", "2/3", 0.5], ["C", "2i", "2/3", "1/3", 0.2503]], "relaxed_in": "r²SCAN", "starting_structure": "a calculated one, made by putting other elements into a structure from the Materials Project or the Crystallography Open Database and relaxing it with the learned potential PET-OMat"}, "ground_state": {"method": "r²SCAN", "program": "dft", "energy_above_hull_meV_per_atom": 38}, "notes_on_the_results": {"notes": ["By their coarse meshes of k-points, the list's energies can be several meV off.", "Spins are opposed in 2/3 of the Cr1–Cr2 pairs at 2.74 Å and in 2/3 of the Cr1–Cr1 pairs at 2.85 Å.", "This is the lowest state found from 23 collinear starts. The list's distances and energies, per Cr, are from rougher runs with fewer k-points, on the structure to which parallel spins first relaxed. With the two compared states relaxed and with the full k-points, this state lies 78 meV per Cr below parallel spins. The list leaves out further states, from −23 up.", "Parallel spins gain 9.9 meV per Cr when they are relaxed from the opposed order's symmetrised structure and larger moments. That shifts atoms by up to 0.05 Å, and the gain includes any tilts or other moves that come with it. The comparison of the orders is with that state.", "In its magnetic order, a distortion strains the crystal by up to 0.4% and shifts atoms by up to 0.04 Å, which is averaged out in the structure that is given."]}}